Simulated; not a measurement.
{"formula": "PtS", "space_group": "P4_2/mmc", "property": "Raman spectrum", "method": {"name": "harmonic modes at Γ, from force constants, Born charges and Raman tensors by perturbation theory in r²SCAN, with Placzek's formula for a powder's areas at 532 nm and 300 K, off resonance", "program": "The DFT code, with our own scripts for the modes, their symmetries and their areas", "known_error": "In our tests on 40 insulators, half of 110 measured Raman lines were met within 1.4%, and nine in ten within 7%; the line of largest area was the one that is measured strongest in 8 of 10 crystals (whose spectra we took from memory), and no efficiency was set against a measured one."}, "notes": ["Strongest means of largest area. Widths aren't calculated, and a narrow line may stand taller.", "The values leave out spin–orbit coupling."], "caution": "Some of these results are doubtful; see the notes after them.", "values": {"lines_allowed_by_symmetry": 2, "strongest_line_cm-1": 318, "strongest_line_percent_of_area": 89, "strongest_line_efficiency_1e-9_per_cm_per_sr": 820, "total_efficiency_1e-9_per_cm_per_sr": 930, "lines": [{"frequency_cm-1": 318, "symmetry": "Eg", "area_percent_of_strongest": 100, "kinetic_energy_and_motion": "S 100%"}, {"frequency_cm-1": 474, "symmetry": "B1g", "area_percent_of_strongest": 13, "kinetic_energy_and_motion": "S 100%; stretches Pt–S"}], "optical_modes_by_where_symmetry_allows_them": {"Raman": "B1g + Eg", "infrared": "A2u + 2Eu", "neither Raman nor infrared": "B2u"}, "mean_electronic_permittivity": 12.83}, "structure": {"cell": {"a": 3.495, "c": 6.112}, "sites": [["Pt", "2c", 0, 0.5, 0], ["S", "2e", 0, 0, 0.25]], "relaxed_in": "r²SCAN", "starting_structure": "a measured one from the Crystallography Open Database"}, "ground_state": {"method": "r²SCAN", "program": "dft", "energy_above_hull_meV_per_atom": 0, "magnetic_order": "none"}, "notes_on_the_results": {"notes": ["With a least direct gap of only 0.79 eV in r²SCAN, the Raman strengths are rough, and in our test a gap of 1.2 eV gave ZnO the wrong strongest line. They grow fast as a gap narrows, so any error in the gap shows in them, and a laser of 2.33 eV that is near the real gap, or above it, gives other strengths, by resonance.", "A separate calculation of its harmonic spectrum, by frozen waves, found no imaginary mode at its own wavevectors.", "The remaining notes are on the crystal's structure and ground state.", "Learned potentials relaxed some other structures of this formula and put them higher, and DFT didn't calculate them, so one may still be lower.", "At its size, the gap in r²SCAN is typically 20 to 40% too narrow, by our tests, and can be under half the real one."]}, "run_times": {"this_property": ["r²SCAN DFPT Γ-point phonons, permittivity and Born charges with their ground state (4 atoms, 486 k-points, 800-point k-mesh for the field's response in a reduced basis): 63 s on 16 vCPUs (AMD EPYC).", "r²SCAN DFPT Raman tensors and χ⁽²⁾ with their ground state, 2 runs (4 atoms, 1,152-point k-mesh for the field's response in a reduced basis): 93 s (196 k-points) and 3.5 min (405 k-points) on 16 vCPUs (AMD EPYC).", "Together these used 98 vCPU-minutes."]}}